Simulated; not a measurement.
{"series": "H beside an impurity on one Al site of amorphous Al₂O₃ (at Al182) in a stack of amorphous Al₂O₃ on amorphous InGaZnO₄, by the impurity", "what_changes": "the impurity", "about": "These values are gathered from the members' own records, and the series may have further members that aren't given here. A pair of members is compared in the methods that have both. The methods disagree on it if two put it in opposite orders, each by more than any stated margin, and it's otherwise too close to tell if one is within that margin. Signs are counted likewise. A percentage is null where the mean size is within the margin. Agreement between methods doesn't show that they're right.", "quantities": [{"quantity": "the binding energy against the free atoms or radicals, in eV, with the Fermi level at mid-gap in amorphous InGaZnO₄", "methods_and_checks": ["Plane-wave PAW DFT, with waves that fade out about a cutoff of 510 eV and end at 561, the one k-point (¼, ¼, ¼) and 0.01 eV of Gaussian smearing. The meta-GGA r²SCAN and the screened hybrid HSE06 each relaxed all the atoms, at a fixed lattice. The learned potential PET-MAD proposed the forms. Each defect is in its lowest held charge, and a group such as OH is whole unless a note says otherwise. A layer's band edges are calculated apart, in the same functional on a k-mesh, and lined up by the potential at its inner atoms. They are the bulk material's, and lack a thin layer's confinement, though a monolayer's are those of the lone sheet. A crystal's have r²SCAN's shift from spin–orbit coupling, which nothing else has, and a glass's lie in the tails of its bands. Against 10 measured activation energies of H₂'s reaction with dangling bonds and of the H's loss, with zero-point terms, HSE06 was 0.35 eV off on average (16% of their size). That missed our marks, but beat predicting no change between like cases. The others' mean misses were: HISS 0.36 eV (17%), r²SCAN 0.39 eV (18%). At the Si and Ge of a channel, its barriers counted from H₂ in the gas were on average 0.33 eV too low (21%), and its energies to free an H atom 0.48 eV too high (18%). Some of the measured barriers count from H₂ dissolved in the oxide, which could move that first error by 0.1 eV (6%) either way. Those are all in Si, SiGe, SiC or SiO₂, and no other material's, passivant's or step's energy was checked. r²SCAN's anharmonic X–H stretches were on average 2.6% from 12 measured ones, some of them on free surfaces. That failed our check, as it did no better between like cases than predicting no change. Against 10 measured levels of dangling bonds at Si and SiC under SiO₂, HSE06 was 0.58 eV off on average (28% of the gap). That failed our check, as it did no better between like cases than predicting no change. On Si its +1/0 levels were on average 0.31 eV too low (28%), and its 0/−1 levels 0.13 eV too high (12%). On SiC those of a C adatom over a second-layer C, which may not be the measured centre, were 2.01 eV too high (62%). Against 46 measured levels of main-group defects in bulk crystals, placed in the middle of such stacks' channels, HSE06 gave a value for 43, and was 0.13 eV off on average (7% of the gap). That missed our marks, but beat predicting no change between like cases. Against 24 measured levels of transition metals placed likewise, HSE06 was 0.18 eV off on average (13% of the gap). That passed our check. Against 9 measured levels in insulators, which are less surely assigned, HSE06 gave a value for 7, and was 0.54 eV off on average (8% of the insulator's calculated gap), mostly too low. That missed our marks, but beat predicting no change between like cases. Against 36 measured valence offsets at insulators, HSE06 was 0.73 eV off on average (36% of their size), mostly too low. That missed our marks, but beat predicting no change between like cases. HSE06's isotropic hyperfine couplings were a median of 22% from 9 measured ones. That missed our marks, but beat predicting no change between like cases. For amorphous Al₂O₃ on amorphous InGaZnO₄, the HSE06 barrier for holes from amorphous InGaZnO₄ into amorphous Al₂O₃, as a mean over its interfaces, is 1.21 eV (127%) under one laboratory's measurement, and has the opposite sign, so which side's band edge is the higher is probably wrong here."], "members": [{"member": "La", "note": "At mid-gap HSE06 has the charge 0 when bare, and +1 with the passivant. Bare: In HSE06 these atoms have left their sites in the clean stack, by up to 4.1 Å: in charge 0, O113, O119 and O268. The energies and levels of such a charge include that rearrangement. With the passivant: In HSE06 these atoms have left their sites in the clean stack, by up to 1.9 Å: in charge +1, Al179. The energies and levels of such a charge include that rearrangement. With the passivant: In HSE06's charge +1 the stack has rebonded well beyond the defect, and an atom over 5 Å away has moved by over 1 Å. Its energy and levels include that rearrangement.", "HSE06": 4.37, "HISS": 4.52, "r²SCAN": 3.98}, {"member": "Si", "note": "At mid-gap HSE06 has the charge +1 when bare, and +2 with the passivant. In HSE06's charge +1 the passivant is beyond a covalent bond's length from every atom of the stack. In HSE06's charge +2 and +1 the passivant isn't bonded to Si271, as it is in the rest. A level between the two sorts moves the passivant, which may have a barrier. ", "HSE06": 4.24, "HISS": 4.32, "r²SCAN": 3.93}, {"member": "Ti", "note": "At mid-gap HSE06 has the charge +1 when bare, and +2 with the passivant. In HSE06's charge +2 and +1 the passivant isn't bonded to Ti271, as it is in the rest. A level between the two sorts moves the passivant, which may have a barrier. With the passivant: In charge +2 the atoms ended in different forms in HSE06 and r²SCAN, so part of their difference is one of structure.", "HSE06": 3.97, "HISS": 4.13, "r²SCAN": 3.66}], "agreement": {"margin": 0.05, "all methods": {"on_each_member's_sign": {"agree": 3, "disagree": 0}, "on_each_pair's_order": {"agree": 2, "disagree": 0, "too_close_to_tell": 1}}, "HISS against HSE06": {"on_each_member's_sign": {"agree": 3, "disagree": 0}, "on_each_pair's_order": {"agree": 3, "disagree": 0}, "mean_difference": 0.13, "mean_absolute_difference_as_percent_of_the_mean_size": 3.1, "mean_absolute_difference_in_changes_between_members_as_percent_of_their_mean_size": 20.0}, "r²SCAN against HSE06": {"on_each_member's_sign": {"agree": 3, "disagree": 0}, "on_each_pair's_order": {"agree": 2, "disagree": 0, "too_close_to_tell": 1}, "mean_difference": -0.337, "mean_absolute_difference_as_percent_of_the_mean_size": 8.0, "mean_absolute_difference_in_changes_between_members_as_percent_of_their_mean_size": 20.0}}}, {"quantity": "the energy that passivation takes up, in eV, with atoms exchanged with their elements and the Fermi level at mid-gap in amorphous InGaZnO₄", "methods_and_checks": ["Plane-wave PAW DFT, with waves that fade out about a cutoff of 510 eV and end at 561, the one k-point (¼, ¼, ¼) and 0.01 eV of Gaussian smearing. The meta-GGA r²SCAN and the screened hybrid HSE06 each relaxed all the atoms, at a fixed lattice. The learned potential PET-MAD proposed the forms. Each defect is in its lowest held charge, and a group such as OH is whole unless a note says otherwise. A layer's band edges are calculated apart, in the same functional on a k-mesh, and lined up by the potential at its inner atoms. They are the bulk material's, and lack a thin layer's confinement, though a monolayer's are those of the lone sheet. A crystal's have r²SCAN's shift from spin–orbit coupling, which nothing else has, and a glass's lie in the tails of its bands. Against 10 measured activation energies of H₂'s reaction with dangling bonds and of the H's loss, with zero-point terms, HSE06 was 0.35 eV off on average (16% of their size). That missed our marks, but beat predicting no change between like cases. The others' mean misses were: HISS 0.36 eV (17%), r²SCAN 0.39 eV (18%). At the Si and Ge of a channel, its barriers counted from H₂ in the gas were on average 0.33 eV too low (21%), and its energies to free an H atom 0.48 eV too high (18%). Some of the measured barriers count from H₂ dissolved in the oxide, which could move that first error by 0.1 eV (6%) either way. Those are all in Si, SiGe, SiC or SiO₂, and no other material's, passivant's or step's energy was checked. r²SCAN's anharmonic X–H stretches were on average 2.6% from 12 measured ones, some of them on free surfaces. That failed our check, as it did no better between like cases than predicting no change. Against 10 measured levels of dangling bonds at Si and SiC under SiO₂, HSE06 was 0.58 eV off on average (28% of the gap). That failed our check, as it did no better between like cases than predicting no change. On Si its +1/0 levels were on average 0.31 eV too low (28%), and its 0/−1 levels 0.13 eV too high (12%). On SiC those of a C adatom over a second-layer C, which may not be the measured centre, were 2.01 eV too high (62%). Against 46 measured levels of main-group defects in bulk crystals, placed in the middle of such stacks' channels, HSE06 gave a value for 43, and was 0.13 eV off on average (7% of the gap). That missed our marks, but beat predicting no change between like cases. Against 24 measured levels of transition metals placed likewise, HSE06 was 0.18 eV off on average (13% of the gap). That passed our check. Against 9 measured levels in insulators, which are less surely assigned, HSE06 gave a value for 7, and was 0.54 eV off on average (8% of the insulator's calculated gap), mostly too low. That missed our marks, but beat predicting no change between like cases. Against 36 measured valence offsets at insulators, HSE06 was 0.73 eV off on average (36% of their size), mostly too low. That missed our marks, but beat predicting no change between like cases. HSE06's isotropic hyperfine couplings were a median of 22% from 9 measured ones. That missed our marks, but beat predicting no change between like cases. For amorphous Al₂O₃ on amorphous InGaZnO₄, the HSE06 barrier for holes from amorphous InGaZnO₄ into amorphous Al₂O₃, as a mean over its interfaces, is 1.21 eV (127%) under one laboratory's measurement, and has the opposite sign, so which side's band edge is the higher is probably wrong here."], "members": [{"member": "La", "note": "At mid-gap HSE06 has the charge 0 when bare, and +1 with the passivant. Bare: In HSE06 these atoms have left their sites in the clean stack, by up to 4.1 Å: in charge 0, O113, O119 and O268. The energies and levels of such a charge include that rearrangement. With the passivant: In HSE06 these atoms have left their sites in the clean stack, by up to 1.9 Å: in charge +1, Al179. The energies and levels of such a charge include that rearrangement. With the passivant: In HSE06's charge +1 the stack has rebonded well beyond the defect, and an atom over 5 Å away has moved by over 1 Å. Its energy and levels include that rearrangement."}, {"member": "Si", "note": "At mid-gap HSE06 has the charge +1 when bare, and +2 with the passivant. In HSE06's charge +1 the passivant is beyond a covalent bond's length from every atom of the stack. In HSE06's charge +2 and +1 the passivant isn't bonded to Si271, as it is in the rest. A level between the two sorts moves the passivant, which may have a barrier. ", "HSE06": -1.97, "HISS": -2.05, "r²SCAN": -1.6}, {"member": "Ti", "note": "At mid-gap HSE06 has the charge +1 when bare, and +2 with the passivant. In HSE06's charge +2 and +1 the passivant isn't bonded to Ti271, as it is in the rest. A level between the two sorts moves the passivant, which may have a barrier. With the passivant: In charge +2 the atoms ended in different forms in HSE06 and r²SCAN, so part of their difference is one of structure.", "HSE06": -1.71, "HISS": -1.86}]}, {"quantity": "the level +2/+1 with the passivant, in eV over the valence edge of amorphous InGaZnO₄", "methods_and_checks": ["Plane-wave PAW DFT, with waves that fade out about a cutoff of 510 eV and end at 561, the one k-point (¼, ¼, ¼) and 0.01 eV of Gaussian smearing. The meta-GGA r²SCAN and the screened hybrid HSE06 each relaxed all the atoms, at a fixed lattice. The learned potential PET-MAD proposed the forms. Each defect is in its lowest held charge, and a group such as OH is whole unless a note says otherwise. A layer's band edges are calculated apart, in the same functional on a k-mesh, and lined up by the potential at its inner atoms. They are the bulk material's, and lack a thin layer's confinement, though a monolayer's are those of the lone sheet. A crystal's have r²SCAN's shift from spin–orbit coupling, which nothing else has, and a glass's lie in the tails of its bands. Against 10 measured activation energies of H₂'s reaction with dangling bonds and of the H's loss, with zero-point terms, HSE06 was 0.35 eV off on average (16% of their size). That missed our marks, but beat predicting no change between like cases. The others' mean misses were: HISS 0.36 eV (17%), r²SCAN 0.39 eV (18%). At the Si and Ge of a channel, its barriers counted from H₂ in the gas were on average 0.33 eV too low (21%), and its energies to free an H atom 0.48 eV too high (18%). Some of the measured barriers count from H₂ dissolved in the oxide, which could move that first error by 0.1 eV (6%) either way. Those are all in Si, SiGe, SiC or SiO₂, and no other material's, passivant's or step's energy was checked. r²SCAN's anharmonic X–H stretches were on average 2.6% from 12 measured ones, some of them on free surfaces. That failed our check, as it did no better between like cases than predicting no change. Against 10 measured levels of dangling bonds at Si and SiC under SiO₂, HSE06 was 0.58 eV off on average (28% of the gap). That failed our check, as it did no better between like cases than predicting no change. On Si its +1/0 levels were on average 0.31 eV too low (28%), and its 0/−1 levels 0.13 eV too high (12%). On SiC those of a C adatom over a second-layer C, which may not be the measured centre, were 2.01 eV too high (62%). Against 46 measured levels of main-group defects in bulk crystals, placed in the middle of such stacks' channels, HSE06 gave a value for 43, and was 0.13 eV off on average (7% of the gap). That missed our marks, but beat predicting no change between like cases. Against 24 measured levels of transition metals placed likewise, HSE06 was 0.18 eV off on average (13% of the gap). That passed our check. Against 9 measured levels in insulators, which are less surely assigned, HSE06 gave a value for 7, and was 0.54 eV off on average (8% of the insulator's calculated gap), mostly too low. That missed our marks, but beat predicting no change between like cases. Against 36 measured valence offsets at insulators, HSE06 was 0.73 eV off on average (36% of their size), mostly too low. That missed our marks, but beat predicting no change between like cases. HSE06's isotropic hyperfine couplings were a median of 22% from 9 measured ones. That missed our marks, but beat predicting no change between like cases. For amorphous Al₂O₃ on amorphous InGaZnO₄, the HSE06 barrier for holes from amorphous InGaZnO₄ into amorphous Al₂O₃, as a mean over its interfaces, is 1.21 eV (127%) under one laboratory's measurement, and has the opposite sign, so which side's band edge is the higher is probably wrong here."], "members": [{"member": "Si", "note": "In HSE06 these two charges are never the lowest together. In HSE06's charge +1 the passivant is beyond a covalent bond's length from every atom of the stack. In HSE06's charge +2 and +1 the passivant isn't bonded to Si271, as it is in the rest. A level between the two sorts moves the passivant, which may have a barrier. ", "HSE06": 5.88, "HISS": 6.42, "TASK": 5.11}, {"member": "Ti", "note": "In HSE06's charge +2 and +1 the passivant isn't bonded to Ti271, as it is in the rest. A level between the two sorts moves the passivant, which may have a barrier. With the passivant: In charge +2 the atoms ended in different forms in HSE06 and r²SCAN, so part of their difference is one of structure.", "HSE06": 2.68, "HISS": 2.75, "TASK": 2.29}], "agreement": {"margin": 0.05, "HISS against HSE06": {"on_each_member's_sign": {"agree": 2, "disagree": 0}, "on_each_pair's_order": {"agree": 1, "disagree": 0}, "mean_difference": 0.305, "mean_absolute_difference_as_percent_of_the_mean_size": 7.1, "mean_absolute_difference_in_changes_between_members_as_percent_of_their_mean_size": 14.7}, "TASK against HSE06": {"on_each_member's_sign": {"agree": 2, "disagree": 0}, "on_each_pair's_order": {"agree": 1, "disagree": 0}, "mean_difference": -0.58, "mean_absolute_difference_as_percent_of_the_mean_size": 13.6, "mean_absolute_difference_in_changes_between_members_as_percent_of_their_mean_size": 11.9}}}, {"quantity": "the level +1/0 with the passivant, in eV over the valence edge of amorphous InGaZnO₄", "methods_and_checks": ["Plane-wave PAW DFT, with waves that fade out about a cutoff of 510 eV and end at 561, the one k-point (¼, ¼, ¼) and 0.01 eV of Gaussian smearing. The meta-GGA r²SCAN and the screened hybrid HSE06 each relaxed all the atoms, at a fixed lattice. The learned potential PET-MAD proposed the forms. Each defect is in its lowest held charge, and a group such as OH is whole unless a note says otherwise. A layer's band edges are calculated apart, in the same functional on a k-mesh, and lined up by the potential at its inner atoms. They are the bulk material's, and lack a thin layer's confinement, though a monolayer's are those of the lone sheet. A crystal's have r²SCAN's shift from spin–orbit coupling, which nothing else has, and a glass's lie in the tails of its bands. Against 10 measured activation energies of H₂'s reaction with dangling bonds and of the H's loss, with zero-point terms, HSE06 was 0.35 eV off on average (16% of their size). That missed our marks, but beat predicting no change between like cases. The others' mean misses were: HISS 0.36 eV (17%), r²SCAN 0.39 eV (18%). At the Si and Ge of a channel, its barriers counted from H₂ in the gas were on average 0.33 eV too low (21%), and its energies to free an H atom 0.48 eV too high (18%). Some of the measured barriers count from H₂ dissolved in the oxide, which could move that first error by 0.1 eV (6%) either way. Those are all in Si, SiGe, SiC or SiO₂, and no other material's, passivant's or step's energy was checked. r²SCAN's anharmonic X–H stretches were on average 2.6% from 12 measured ones, some of them on free surfaces. That failed our check, as it did no better between like cases than predicting no change. Against 10 measured levels of dangling bonds at Si and SiC under SiO₂, HSE06 was 0.58 eV off on average (28% of the gap). That failed our check, as it did no better between like cases than predicting no change. On Si its +1/0 levels were on average 0.31 eV too low (28%), and its 0/−1 levels 0.13 eV too high (12%). On SiC those of a C adatom over a second-layer C, which may not be the measured centre, were 2.01 eV too high (62%). Against 46 measured levels of main-group defects in bulk crystals, placed in the middle of such stacks' channels, HSE06 gave a value for 43, and was 0.13 eV off on average (7% of the gap). That missed our marks, but beat predicting no change between like cases. Against 24 measured levels of transition metals placed likewise, HSE06 was 0.18 eV off on average (13% of the gap). That passed our check. Against 9 measured levels in insulators, which are less surely assigned, HSE06 gave a value for 7, and was 0.54 eV off on average (8% of the insulator's calculated gap), mostly too low. That missed our marks, but beat predicting no change between like cases. Against 36 measured valence offsets at insulators, HSE06 was 0.73 eV off on average (36% of their size), mostly too low. That missed our marks, but beat predicting no change between like cases. HSE06's isotropic hyperfine couplings were a median of 22% from 9 measured ones. That missed our marks, but beat predicting no change between like cases. For amorphous Al₂O₃ on amorphous InGaZnO₄, the HSE06 barrier for holes from amorphous InGaZnO₄ into amorphous Al₂O₃, as a mean over its interfaces, is 1.21 eV (127%) under one laboratory's measurement, and has the opposite sign, so which side's band edge is the higher is probably wrong here."], "members": [{"member": "Si", "note": "In HSE06 these two charges are never the lowest together. In HSE06's charge +1 the passivant is beyond a covalent bond's length from every atom of the stack. In HSE06's charge +2 and +1 the passivant isn't bonded to Si271, as it is in the rest. A level between the two sorts moves the passivant, which may have a barrier. ", "HSE06": 1.48, "HISS": 2.02, "TASK": 0.66}, {"member": "Ti", "note": "In HSE06's charge +2 and +1 the passivant isn't bonded to Ti271, as it is in the rest. A level between the two sorts moves the passivant, which may have a barrier. With the passivant: In charge +2 the atoms ended in different forms in HSE06 and r²SCAN, so part of their difference is one of structure.", "HSE06": 4.55, "HISS": 5.67, "TASK": 2.94}], "agreement": {"margin": 0.05, "HISS against HSE06": {"on_each_member's_sign": {"agree": 2, "disagree": 0}, "on_each_pair's_order": {"agree": 1, "disagree": 0}, "mean_difference": 0.83, "mean_absolute_difference_as_percent_of_the_mean_size": 27.5, "mean_absolute_difference_in_changes_between_members_as_percent_of_their_mean_size": 18.9}, "TASK against HSE06": {"on_each_member's_sign": {"agree": 2, "disagree": 0}, "on_each_pair's_order": {"agree": 1, "disagree": 0}, "mean_difference": -1.21, "mean_absolute_difference_as_percent_of_the_mean_size": 40.3, "mean_absolute_difference_in_changes_between_members_as_percent_of_their_mean_size": 25.7}}}]}